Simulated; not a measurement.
{"formula": "W3Ru3Pt2", "space_group": "Pmmm", "property": "plasma frequency and Fermi velocity", "method": {"name": "r²SCAN", "program": "The DFT code and BoltzTraP2 26.3.1", "known_error": "In our tests on 28 metals, its plasma frequencies missed the measured ones by 13% in the median and were mostly too high, most of all in the magnets Fe and FeSn, at 1.7 and 2.6 times the measured."}, "notes": ["BoltzTraP2 interpolated the bands from 1956 irreducible k-points. The sums over the Fermi surface are at 300 K, without spin–orbit coupling. The plasma frequency is Drude's, unscreened. All electrons are taken to have one mean free path λ, which isn't calculated. Correlations that make electrons heavier are left out."], "values": {"plasma_frequency_eV": 4.81, "rms_fermi_velocity_1e5_m_per_s": 4.59, "resistivity_times_mean_free_path_1e-16_ohm_m2": 11.0, "lowest_plasma_frequency_eV": 4.18, "highest_plasma_frequency_eV": 5.19, "resistivity_times_mean_free_path_along_best_axis_1e-16_ohm_m2": 9.11, "resistivity_times_mean_free_path_along_worst_axis_1e-16_ohm_m2": 14.0}, "structure": {"cell": {"a": 3.902, "b": 3.913, "c": 7.683}, "sites": [["W", "1a", 0, 0, 0], ["W", "2s", 0.5, 0, 0.2553], ["Ru", "1c", 0, 0, 0.5], ["Ru", "1f", 0.5, 0.5, 0], ["Ru", "1h", 0.5, 0.5, 0.5], ["Pt", "2r", 0, 0.5, 0.2526]], "relaxed_in": "r²SCAN", "starting_structure": "a calculated one from the Alexandria database"}, "ground_state": {"method": "r²SCAN", "program": "dft", "energy_above_hull_meV_per_atom": 71, "magnetic_order": "none"}, "notes_on_the_results": {"notes": ["The plasma frequency is 5.19 eV along a, 5.00 along b and 4.18 along c, with a root mean square of 4.81. On their own k-mesh, these sums have 0.62 states per eV and atom at the Fermi level.", "The resistivity times λ is 9.11 × 10⁻¹⁶ Ω m² along a, 10.8 along b and 14.0 along c, with a harmonic mean of 11.0."]}, "run_times": {"this_property": ["r²SCAN single point with band energies (8 atoms, 392 k-points, bands at 117 k-points): 19 s on 4 vCPUs (Intel Xeon).", "r²SCAN single point with band energies, 7 runs (8 atoms, 392 k-points): from 7 s (bands at 300 k-points) to 15 s (bands at 978 k-points) on 16 vCPUs, summing to 73 s.", "BoltzTraP2, band interpolation and Boltzmann transport, 4 runs (8 atoms, 10 bands): from 5 s (117 irreducible k-points) to 24 s (1,956 irreducible k-points) on 4 vCPUs (Intel Xeon), summing to 44 s.", "Together these used 24 vCPU-minutes."]}}